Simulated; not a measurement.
{"step": "CH2CCH* + O* → CHCCH* + OH*", "face": "Rh(100)", "about": "Part of a network of reactions for the thermal atomic layer deposition of Rh on itself. The slab was cut from the crystal at rev-vdW-DF2's lattice (a = 3.811 Å), and is 7.6 Å thick, with its lowest 60% of atoms held. In rev-vdW-DF2 its surface energy is 14% above that of the lowest face that was tried, (111). In rev-vdW-DF2's tests of this slab with Cl, CO and an adatom, a finer k-mesh than the energies' moved an energy of adsorption by up to 0.01 eV (0.6%), a wider cell (where the site was the same) by 0.007 eV (0.4%), and more held layers by 0.02 eV (1.1%), where the percentages are of those energies' mean size.", "method": "Plane-wave PAW DFT in our DFT code. rev-vdW-DF2 made the structures and vibrations, from starts that learned potentials proposed, and r²SCAN+rVV10, optB88-vdW and RPBE are single points on those structures. optB88-vdW is close kin to rev-vdW-DF2, so their agreement shows little, and RPBE has no dispersion, so it binds large fragments too weakly. A star marks what is adsorbed. Each fragment is alone in its cell on a clean face, where a film that grows is crowded and rough. Energies are electronic, with no zero-point energy unless they say so. The slab is Rh80, with its lowest 48 atoms held, in a cell of 1.16 nm² by 25 Å, with a dipole correction. Its k-mesh is 2×2 shifted for structures and 3×3 for energies, which are extrapolated from a Gaussian smearing of 0.2 eV. Each energy had a search for lower electronic states. rev-vdW-DF2's also tested for a magnet, and the other methods have spin only where it found one. Wavenumbers are with the slab held still, so by the reduced mass the stretch of a bond to one of its atoms is too low, by up to about half where that atom is much the lighter. Reactants and products are each at their lowest found, and apart, from runs that aren't among those timed here. Atoms count as bonded within 1.22 times the sum of their covalent radii plus 0.1 Å, and hollows of different stacking aren't told apart.", "search": "The learned potential PET-MAD began 18 scans and 40 guesses with the bonds half made, and refined the lowest, which it also tried at 24 other places. Another learned potential climbed from 32 copies of the lowest tops. DFT tried 4 of the lowest paths, and a lower one may exist. Moves between sites and conformers are taken to be faster than the step. One calculator jumped between all these structures, which is the likely cause of any warning on its trajectory's energy.", "known_errors": ["Against 15 barriers of small molecules on Ru, Rh, Ir and NiAl, derived from measurements (three are those of functionals that match molecular beams, one of them RPBE), the mean absolute error was 0.41 eV (46% of the mean size) in rev-vdW-DF2, 0.50 (55%) in r²SCAN+rVV10, 0.35 (39%) in optB88-vdW and 0.16 (18%) in RPBE. On average rev-vdW-DF2 put the 7 from the gas 0.56 eV (77%) too low, the 5 splittings on the surface 0.29 eV (31%) too low and the 3 recombinations 0.28 eV (22%) too high. In rev-vdW-DF2, 29 differences between them of over 0.2 eV (0.87 on average) were 58% off, and 86% had the right sign. So rev-vdW-DF2 missed our pass mark (0.2 eV and 25%, with differences under 50% off and 85% right in sign). RPBE met it. Trends between faces are barely tested. No measured case had a halogen, a precursor or a large ligand, or was on Mo or a silicide.", "A random 162 steps were searched again on PET-MAD alone, about three times as hard and from another seed. In rev-vdW-DF2 its top was over 0.1 eV lower (about 14% of a typical barrier) in 24, and that much higher in 11. Only 10 of the lower ones were converged saddles that lead to the products, and those were at most 0.5 eV lower.", "As a test of the program alone, VASP made r²SCAN+rVV10 single points on the same structures for 1099 steps of smaller fragments without spin. Its barriers differed from our DFT code's by a mean 0.004 eV (0.6% of their mean size), and by at most 0.03."], "outcome": "The top is a saddle that was converged on DFT's forces, with a negative curvature along its mode. DFT relaxations from its two sides gave the structures before and after it. Those could stop at 0.05 eV/Å, so either may be a shelf and no true minimum.", "top_above_the_reactants_eV": {"rev-vdW-DF2": 1.05, "r²SCAN+rVV10": 1.14, "optB88-vdW": 1.08, "RPBE": 1.06, "range": "0.09 eV, 8% of their mean size (0.09 eV without RPBE)"}, "reaction_energy_eV": {"rev-vdW-DF2": 0.18, "r²SCAN+rVV10": 0.16, "optB88-vdW": 0.23, "RPBE": 0.15, "range": "0.08 eV, 44% of their mean size (0.07 eV without RPBE)", "signs": "agree"}, "rates": {"about": "By transition-state theory, at kT/h over the highest in free energy of the top and the two sides, with no tunnelling, diffusion or count of equivalent paths. Where two fragments meet, a constant is per site, and is to be multiplied by both coverages. The adsorbate's atoms vibrate harmonically on a rigid slab, with imaginary modes and those under 50 cm⁻¹ raised to that, which understates the entropy of what is loosely bound.", "°C": [200, 300, 400], "forward": {"rev-vdW-DF2_zero_point_change_to_the_top_eV": -0.14, "rev-vdW-DF2_prefactor_over_the_top_at_300_°C_per_s": "3.0e+12", "log10_rate_constant_per_s": {"rev-vdW-DF2": [2.8, 4.5, 5.8], "r²SCAN+rVV10": [1.9, 3.7, 5.1], "optB88-vdW": [2.4, 4.2, 5.5], "RPBE": [2.7, 4.4, 5.7], "range": [0.9, 0.8, 0.7], "range_without_RPBE": [0.9, 0.8, 0.7]}}, "backward": {"rev-vdW-DF2_zero_point_change_to_the_top_eV": -0.13, "rev-vdW-DF2_prefactor_over_the_top_at_300_°C_per_s": "2.1e+12", "log10_rate_constant_per_s": {"rev-vdW-DF2": [4.5, 5.9, 6.8], "r²SCAN+rVV10": [3.3, 4.9, 6.0], "optB88-vdW": [4.6, 5.9, 6.9], "RPBE": [4.1, 5.5, 6.5], "range": [1.3, 1.0, 0.9], "range_without_RPBE": [1.3, 1.0, 0.9]}}}, "in_rev-vdW-DF2": {"apart": {"CH2CCH*": "C to 2 Rh (×2); C to 1 Rh", "O*": "O to 4 Rh", "CHCCH*": "C to 2 Rh (×3)", "OH*": "O to 2 Rh"}, "along_the_path": {"before": {"eV_against_the_top_on_the_structures_mesh": -0.91, "parting_C4–H5_Å": 1.09, "forming_H5–O7_Å": 2.19, "bonded": "C to 2 Rh (×2); C to 1 Rh; O to 2 Rh"}, "top": {"eV_against_the_top_on_the_structures_mesh": 0.0, "parting_C4–H5_Å": 1.47, "forming_H5–O7_Å": 1.14, "bonded": "C to 2 Rh (×2); C to 1 Rh; O to 2 Rh"}, "after": {"eV_against_the_top_on_the_structures_mesh": -0.78, "parting_C4–H5_Å": 2.51, "forming_H5–O7_Å": 0.98, "bonded": "C to 2 Rh (×3); O to 2 Rh"}}, "at_the_top": {"bonds_to_the_slab_Å": {"C1–Rh(s)": [2.02, 2.07], "C3–Rh(s)": [2.08, 2.17], "C4–Rh(s)": [2.07], "O7–Rh(s)": [1.99, 2.02]}, "own_bonds_Å": {"C1–H2": 1.1, "C1–C3": 1.42, "C3–C4": 1.37, "C4–H6": 1.1, "H5–O7": 1.14}, "bader_charge_e": -0.92, "bader_charges_e": {"C1": -0.2, "H2": 0.08, "C3": -0.22, "C4": -0.25, "H5": 0.45, "H6": 0.09, "O7": -0.86}, "work_function_eV": {"clean": 5.37, "with_it": 5.12}, "d_band_centre_of_the_bonded_atoms_when_clean_eV": -1.69, "largest_move_of_a_slab_atom_Å": 0.14, "wavenumbers_cm-1": "1015i 196 208 333 343 384 400 431 466 512 572 689 718 917 968 1022 1153 1207 1452 2985 3017", "structure_Å": "C1 0.00 0.00 1.53; H2 -0.01 -0.56 2.47; C3 0.08 1.42 1.49; C4 0.79 2.45 2.05; H5 0.28 3.82 1.89; H6 1.41 2.43 2.95; O7 0.09 4.87 1.51; Rh(s) 1.41 -0.47 0.09; Rh(s) -1.28 -0.51 0.05; Rh(s) 1.51 2.28 0.11; Rh(s) -1.26 2.17 0.09; Rh(s) 1.50 4.97 0.07; Rh(s) -1.31 4.92 0.09"}}, "run_times": ["a search for a fragment's poses with the learned potential PET-MAD (86 atoms): 376 s on 16 vCPUs (AMD EPYC).", "a search for a step's saddles with the learned potential PET-MAD (87 atoms): 1,118 s on 16 vCPUs (Intel Xeon).", "rev-vdW-DF2 search for a saddle and its ends in our DFT code, with the learned potential PET-MAD choosing the steps, 2 runs (87 atoms): 1,135 to 1,136 s each on 16 vCPUs (AMD EPYC, Intel Xeon).", "rev-vdW-DF2 relaxation of a slab in our DFT code (80 atoms): 67 s on 16 vCPUs (Intel Xeon).", "rev-vdW-DF2 single point on a slab in our DFT code, with a search for lower electronic states, 3 runs (80 to 87 atoms): 36 to 688 s each on 16 vCPUs (AMD EPYC, Intel Xeon).", "r²SCAN+rVV10 single point on a slab in our DFT code, with a search for lower electronic states, 2 runs (80 to 87 atoms): 157 to 324 s each on 16 vCPUs (AMD EPYC, Intel Xeon).", "optB88-vdW single point on a slab in our DFT code, with a search for lower electronic states, 2 runs (80 to 87 atoms): 129 to 136 s each on 16 vCPUs (Intel Xeon).", "RPBE single point on a slab in our DFT code, with a search for lower electronic states, 2 runs (80 to 87 atoms): 82 to 153 s each on 16 vCPUs (Intel Xeon).", "searches for saddles and their ends with a learned potential, and not DFT (87 atoms): 12 s on one shared H100.", "rev-vdW-DF2 force constants of an adsorbate by finite differences in our DFT code, 2 runs (87 atoms): 563 to 635 s each on 16 vCPUs (AMD EPYC, Intel Xeon)."]}